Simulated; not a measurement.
{"formula": "Y3PdAu2In3", "space_group": "P-62m", "property": "optical response and colour of a metal", "method": {"name": "r²SCAN", "program": "dft", "known_error": "In our tests on 21 metals, its reflectance near 633 nm missed the measured one by 4 percentage points in the median, but by 19 to 28 in copper, TiN and AuAl₂, and in an earlier test by 38 in VN."}, "notes": ["The spectrum is that of independent particles, without local fields or spin–orbit coupling. The free electrons' damping isn't calculated, but taken as 0.1 eV. The transitions between bands are smeared by 0.1 eV, and their lifetimes, which would smooth peaks and dips, are left out.", "A reflectance is a flat surface's at normal incidence, and the colour is that of its mirror reflection in daylight. They and ε are means over polarisations. The film is free-standing and has that mean ε, and the sunlight is AM1.5G. The sphere is far smaller than the wavelength, and a value for a range is a mean over photon energy. The dip is the lowest clear local minimum from 390 to 750 nm, and its place is only rough.", "r²SCAN puts the filled d bands of Au too high, so any transitions from them begin too low, in a true metal by some tenths of an eV.", "The lowest plasmon is taken as the first energy at which ε₁ rises through zero with an ε₂ under 2, or under 5 if that zero is sharp. The strongest peak of energy loss can lie far higher. Over 8 eV ε₁ often grazes zero, so the plasmon can be many eV wide, and another zero could have counted. Its energy hasn't been tested against measurement."], "values": {"unscreened_plasma_energy_of_free_electrons_eV": 3.78, "least_unscreened_plasma_energy_over_polarisations_eV": 2.62, "polarisation_of_plasmon_and_onset": "along c", "lowest_plasmon_eV": 11.05, "interband_onset_eV": null, "reflectance_percent": {"450 nm": 48, "550 nm": 54, "633 nm": 53, "650 nm": 54}, "permittivity_at_633_nm": {"ε1": 0.67, "ε2": 17}, "dip_in_reflectance": {"wavelength_nm": 430, "reflectance_percent": 42}, "interband_ε2": {"0.5 eV": 14, "0.75 eV": 20, "1 eV": 32, "1.25 eV": 26, "1.5 eV": 28, "2 eV": 16, "3 eV": 17, "5 eV": 6.4}, "colour_CIELAB": {"L*": 77, "a*": -1, "b*": 5, "C*": 6}, "sunlight_absorbed_by_an_opaque_piece_percent": 45, "daylight_through_a_10_nm_film_percent": 24, "width_of_hyperbolic_range_eV": 0.18, "absorption_of_a_small_sphere_in_water_um2_per_um3": {"400 to 700 nm": 15, "700 to 1350 nm": 4.9}, "mean_interband_ε2_from_800_to_2500_nm": 25}, "structure": {"cell": {"a": 7.747, "c": 3.873}, "sites": [["Y", "3f", 0.4049, 0, 0], ["Pd", "1a", 0, 0, 0], ["Au", "2d", "1/3", "2/3", 0.5], ["In", "3g", 0.7451, 0, 0.5]], "relaxed_in": "r²SCAN", "starting_structure": "a calculated one from the Open Quantum Materials Database"}, "ground_state": {"method": "r²SCAN", "program": "dft", "energy_above_hull_meV_per_atom": 0, "magnetic_order": "none"}, "notes_on_the_results": {"notes": ["The free electrons' plasma energy is 3.78 eV (2.6 across c and 5.4 along c). The plasmon is given for light polarised along c, where the crystal conducts best. That polarisation's ε₁ first rises through zero at 1.19 eV, but with an ε₂ of 19 that is too damped to count as a plasmon. The lowest zero that is sharp, or has little loss, is the plasmon at 11.05 eV.", "Up to 8 eV, the mean ε₂ of the transitions between bands has local peaks of 32 at 1.0 eV, 18 at 3.1 eV and 5.1 at 6.9 eV. For light polarised along c, the ε₂ of the transitions between bands is already over 1 at 0.3 eV, the lowest energy that is looked at, so no onset is given. A clear window, in which it stays under 1 just above the plasmon, is looked for only where the plasmon lies under 5 eV.", "At 633 nm, by axis, ε is 4.2 + 19i across c and −6.5 + 13i along c. Depending on the polarisation, it reflects 50% across c and 59% along c, a contrast of 9 points.", "Between 0.5 and 5 eV, a small sphere of it in water absorbs with its most prominent peak at 2.84 eV, where its cross-section for each volume is 21 μm² per μm³ and ε is 0.87 + 12i for the polarisation that absorbs most. By 5 eV that cross-section has risen further, to 79. The sphere's plasmon needs ε₁ near −3.5 and a small ε₂.", "From 0.63 eV to 0.81 eV the crystal is hyperbolic: ε₁ is negative for one polarisation and positive for another, and in both larger in size than ε₂. The loss matters least at 0.72 eV, where ε is 29 + 24i across c and −31 + 18i along c. Its lower end is set by the positive ε₁, and just beyond it ε is 21 + 21i across c. Its upper end is set by the negative ε₁, and just beyond it ε is −20 + 20i along c."]}, "run_times": {"this_property": ["r²SCAN single point with independent-particle optics (9 atoms, 396 k-points, 143 bands, k·p interpolation between the k-points): 2.3 min on 4 vCPUs (AMD EPYC)."]}}